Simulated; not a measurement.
{"formula": "ScMnB4", "space_group": "P6/mmm", "property": "electric field gradients and quadrupole couplings", "method": {"name": "r²SCAN", "program": "dft", "known_error": "In our tests on 74 crystals, none a known magnet or with a U, 83 quadrupole couplings lay typically 10% from the measured ones, but small ones can be far off, and in four salts with nearly degenerate d orbitals Fe's Mössbauer splittings were mostly 1.6 to 3 times too large."}, "notes": ["The gradients are for atoms at rest. Vzz is the tensor's principal value of largest size. A coupling is the size of eQVzz/h, for the isotope's tabulated quadrupole moment Q (Stone, IAEA, INDC(NDS)-0833, 2021).", "The gradients are those of the magnetic state, whose order, uneven filling of the orbitals or slight distortion can give a site a gradient or an asymmetry that the structure's symmetry forbids. Where it makes a site's atoms differ, the largest is given. An NQR line leaves out the hyperfine field of that order, which would split it.", "The remaining notes are on the crystal's structure and ground state.", "r²SCAN can give a metal moments that are too large, or that the real one lacks, and can choose the wrong order."], "caution": "Some of these results are doubtful; see the notes after them.", "values": {"sites": {"Sc": {"Vzz_1e21_V_per_m2": 1.4, "asymmetry": 0.0, "isotope": "45Sc", "quadrupole_coupling_size_MHz": 7.46, "highest_NQR_line_MHz": 1.6}, "Mn": {"Vzz_1e21_V_per_m2": 1.48, "asymmetry": 0.0, "isotope": "55Mn", "quadrupole_coupling_size_MHz": 11.8, "highest_NQR_line_MHz": 3.55}, "B": {"Vzz_1e21_V_per_m2": 0.75, "asymmetry": 0.0, "Vzz_axis": "along c", "isotope": "11B", "quadrupole_coupling_size_MHz": 0.733, "highest_NQR_line_MHz": 0.366}}}, "structure": {"cell": {"a": 3.061, "c": 6.512}, "sites": [["Sc", "1a", 0, 0, 0], ["Mn", "1b", 0, 0, 0.5], ["B", "4h", "1/3", "2/3", 0.2701]], "relaxed_in": "r²SCAN", "starting_structure": "a calculated one from the Open Quantum Materials Database"}, "ground_state": {"method": "r²SCAN", "program": "dft", "energy_above_hull_meV_per_atom": 72, "magnetic_order": "ferromagnetic"}, "notes_on_the_results": {"notes": ["By Löwdin's projections, B's p orbital along the axis of Vzz holds 0.89 electrons, and the two across it 0.89 each on average. These counts move charge from anions to cations, so they compare only between sites with like neighbours, and to about 0.03 electron. In our tests an imbalance of under 0.2 electron followed the gradient poorly.", "At Sc and Mn, a coarser mesh of k-points may change the gradient by up to a quarter, or by 0.04 × 10²¹ V/m² where it is small.", "The remaining notes are on the crystal's structure and ground state.", "The crystal lies 72 meV per atom above another structure of this formula, one built by analogy with a form of ScFeB₄, in space group Pbam."]}, "run_times": {"this_property": ["r²SCAN single point with electric field gradients (6 atoms, 9,477 k-points, spin-polarised): 23 s on 16 vCPUs (Intel Xeon).", "r²SCAN single point with electric field gradients (6 atoms, 4,410 k-points, spin-polarised): 44 s on 4 vCPUs (Intel Xeon).", "r²SCAN single point (6 atoms, 2,048 k-points, spin-polarised): 58 s on 4 vCPUs (Intel Xeon).", "Together these used 13 vCPU-minutes."]}}